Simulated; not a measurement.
{"material": "amorphous SiO₂/largely crystalline HfO₂ with an oxide layer of 75% Sc and 25% Ta", "family": "dipole layers between amorphous silica and largely crystalline hafnia", "design": {"dopant": "Ta", "codopant": "Sc", "share": 75}, "added_cations_1e14_per_cm2": {"Sc": 5.44, "Ta": 1.81}, "method": "Learned potentials made this structure. NEP89 quenched the two films, and PET-MAD relaxed them, and then, with every mass set to 25 u, melted the middle of the stack at 5000 K, held it at 3200 K for 4.5 ps, cooled it to 1400 K in 9 ps and then to 100 K, and relaxed it. r²SCAN at 500 eV (PAW, Γ point, dipole correction) then relaxed it for up to 12 steps, towards 0.12 eV/Å. Atoms tagged 0 stayed where the potentials put them, and those tagged 2 moved as one body. The undoped stacks' and crystalline oxides' values were calculated beforehand in the DFT code, with the same PAW files. A threshold shift is the vacuum step of a blank, which is the same stack with a layer of HfO₂, less this stack's.", "check_against_measurements": "This method missed its check: for six elements, differences between mean shifts were 0.32 V off, where 0.25 was allowed and predicting no change gives 0.44. That supports a large change's direction, and not its size. The other quantities are unchecked. Measured with Sc alone, in other stacks: −0.05 V for a whole film of its oxide, with fixed charge taken out (Adachi et al., ECS Transactions 11(4), 157, 2007).", "limits": "There is no silicon channel, gate metal or fixed charge, and the layer was put at the interface by hand. The potentials have no explicit long-range electrostatics. PET-MAD's energies favour large dipoles more than r²SCAN's do, so it probably exaggerates differences between layers. The slab's free faces can set its gap. The melt's height is fixed by an assumed volume for each oxide, which the added thickness mostly repeats.", "note": "This is one small glass. Its step scatters from glass to glass by 0.6 to 1.2 V, depending on the layer, so only the mean of many is a prediction. A state's shares are as the DFT code divides it among the atoms, and another division would give other shares.", "zero_of_the_shifts": "The blank only adds HfO₂ to HfO₂, which should shift nothing, yet its vacuum step lies 0.26 ± 0.05 V from that of the stack with no layer, for an unknown cause. So the zero of these shifts is unsure by about that much, and those from the blank were mostly more negative than the measured ones. This layer's mean shift is negative from the blank and positive from the stack with no layer, so the calculation doesn't show which way it moves a threshold.", "threshold_shift_of_all_cells_V": {"mean": -0.131, "standard_error": 0.081, "cells": 126, "mean_from_the_stack_with_no_layer": 0.129}, "r2SCAN": {"vacuum_step_hafnia_less_silica_eV": 0.362, "slab_gap_eV": 3.232, "highest_filled_state_shares": {"O": 0.94, "Si": 0.0, "Hf": 0.03, "Sc": 0.02, "Ta": 0.0}, "lowest_empty_state_shares": {"O": 0.59, "Si": 0.4, "Hf": 0.0, "Sc": 0.0, "Ta": 0.0}, "threshold_shift_V": -2.023, "largest_force_left_eV_per_angstrom": 0.046, "dopants": {"Sc": {"effective_coordination_number": 5.24, "oxygen_bond_angstrom": 2.092, "share_of_its_oxygens_on_Si": 0.27, "share_of_its_oxygens_on_Hf": 0.62}, "Ta": {"effective_coordination_number": 4.42, "oxygen_bond_angstrom": 1.91, "share_of_its_oxygens_on_Si": 0.3, "share_of_its_oxygens_on_Hf": 0.5}}, "Si_O_Si_bridges": 43, "oxygens_on_one_Si": 9, "O_O_bonds": 0}, "structure_from_the_learned_potentials": {"cell_angstrom": [10.5, 10.5, 29.0], "elements": "O O O O O O Si O O O O Si O Si O O O O O O Si Si O O O Si O O Si Si O O Si O O O Si Si O O O Si O Si O Si O O O O O Si Si Si O O Si Si O Si O Si O Si O O O Si O O O Si O Hf Hf O O Hf O Hf Hf O O Hf O O Hf O O O O O Hf Hf Hf O O O O O O Hf O Hf O O O Hf O Hf O Hf Hf Hf O O Hf O O O O O O Hf O O O O O O O O Hf O O O Hf Hf O O Hf Hf O O Sc O Sc O O O Ta O O Sc O Sc O O O O Sc O Sc O O Ta", "tags": "0111001010010010101010111001010000101100101101000110011100100100110111011222112211222222211111112221222212221112211111212111122211211221212221111111111111111111111111", "positions_angstrom": [[5.513, 0.102, 5.534], [9.954, 0.83, 10.027], [7.306, 5.113, 14.906], [5.553, 7.166, 10.732], [1.048, 9.253, 6.298], [4.401, 6.578, 8.423], [4.298, 3.386, 9.528], [0.268, 1.223, 5.493], [5.348, 1.256, 12.416], [9.171, 1.807, 7.48], [7.974, 6.078, 5.365], [4.809, 2.771, 12.642], [6.774, 4.021, 6.344], [9.333, 6.546, 8.107], [9.802, 5.952, 14.681], [2.059, 8.61, 8.612], [8.342, 0.636, 14.699], [5.366, 3.629, 8.425], [9.624, 6.497, 9.697], [2.837, 3.448, 8.985], [4.893, 7.815, 9.407], [8.251, 4.642, 6.144], [0.511, 3.601, 14.392], [6.036, 6.574, 13.18], [4.523, 5.203, 14.947], [6.03, 10.327, 8.549], [4.247, 4.987, 6.381], [6.235, 0.232, 10.087], [10.263, 1.562, 8.632], [2.189, 8.792, 10.199], [8.074, 7.434, 7.552], [4.642, 2.486, 6.126], [9.298, 1.867, 5.859], [9.106, 3.44, 5.422], [8.637, 2.788, 13.25], [2.879, 0.58, 6.034], [6.344, 0.162, 11.74], [0.395, 6.611, 13.578], [4.71, 0.629, 8.008], [7.489, 8.835, 5.438], [3.409, 2.951, 13.332], [4.408, 0.924, 6.418], [1.769, 5.967, 14.127], [0.58, 0.85, 11.244], [7.22, 0.104, 7.495], [5.899, 5.198, 14.063], [5.75, 8.758, 8.311], [9.016, 5.047, 7.533], [2.831, 7.26, 6.477], [1.463, 2.241, 11.022], [1.425, 7.498, 10.798], [1.318, 0.357, 6.414], [1.547, 7.996, 7.204], [1.418, 3.434, 9.922], [2.335, 7.82, 16.123], [1.264, 4.942, 10.424], [7.268, 7.373, 6.119], [4.265, 6.544, 6.801], [7.856, 0.561, 12.064], [5.257, 3.793, 6.812], [1.049, 0.831, 7.951], [5.294, 7.728, 12.308], [5.643, 7.14, 6.158], [7.098, 10.354, 5.883], [4.658, 3.219, 10.997], [3.812, 8.784, 10.195], [0.276, 7.023, 7.487], [8.792, 1.143, 13.25], [3.826, 7.964, 12.919], [0.219, 3.1, 8.932], [8.124, 0.929, 5.221], [0.376, 6.273, 10.718], [9.161, 2.101, 19.736], [0.457, 1.92, 23.348], [0.457, 7.174, 23.346], [5.71, 3.073, 23.77], [0.672, 7.628, 18.144], [7.539, 6.296, 19.722], [9.211, 8.324, 23.771], [9.208, 9.76, 22.242], [0.46, 1.07, 19.616], [9.163, 10.089, 20.128], [2.202, 8.322, 23.772], [7.457, 7.176, 23.351], [7.456, 0.67, 21.762], [3.956, 0.67, 21.76], [2.207, 4.509, 22.249], [5.708, 8.324, 23.779], [9.208, 5.882, 23.72], [4.33, 5.128, 18.06], [2.151, 5.121, 16.65], [2.237, 7.374, 19.976], [5.863, 8.772, 18.094], [2.192, 8.93, 18.504], [7.501, 0.885, 19.613], [0.502, 10.173, 18.198], [7.46, 3.396, 21.955], [3.957, 5.922, 21.764], [0.46, 5.913, 21.767], [9.3, 7.344, 19.91], [0.459, 3.387, 21.957], [3.956, 7.172, 23.351], [5.704, 0.632, 23.716], [2.206, 9.757, 22.241], [5.77, 2.112, 19.978], [0.457, 8.637, 21.948], [2.21, 5.88, 23.721], [5.709, 4.513, 22.245], [0.602, 8.188, 13.756], [3.974, 1.032, 19.66], [6.064, 9.176, 12.281], [5.707, 9.761, 22.247], [9.211, 4.511, 22.248], [5.8, 3.624, 18.568], [4.169, 2.495, 18.113], [9.204, 4.765, 20.089], [2.332, 3.535, 18.069], [5.655, 10.054, 19.829], [2.205, 3.069, 23.778], [5.755, 7.33, 19.859], [3.958, 3.395, 21.96], [10.344, 5.3, 17.833], [2.175, 4.813, 19.809], [3.999, 6.341, 19.71], [5.509, 10.25, 16.713], [9.206, 0.63, 23.715], [3.958, 8.644, 21.962], [0.456, 0.663, 21.763], [3.33, 0.091, 17.887], [7.727, 10.232, 17.928], [7.456, 5.923, 21.767], [0.494, 2.681, 18.138], [0.61, 6.622, 16.37], [9.208, 3.072, 23.774], [5.705, 5.882, 23.719], [3.96, 7.861, 18.182], [7.458, 1.926, 23.344], [0.456, 6.2, 19.661], [7.456, 8.644, 21.96], [2.206, 0.627, 23.713], [3.956, 1.922, 23.345], [9.168, 3.599, 18.291], [2.29, 10.07, 20.16], [5.815, 7.369, 16.407], [9.328, 8.827, 18.347], [2.262, 2.105, 19.769], [7.654, 6.593, 16.429], [10.323, 0.807, 12.659], [8.962, 3.305, 16.221], [7.332, 2.35, 17.97], [9.249, 3.993, 14.576], [2.652, 2.518, 16.17], [1.604, 10.104, 10.953], [7.111, 0.966, 16.254], [7.556, 7.698, 18.21], [2.516, 8.631, 14.248], [5.462, 1.958, 15.577], [3.206, 10.417, 14.9], [5.765, 4.804, 20.172], [5.892, 3.874, 13.101], [2.484, 4.046, 14.732], [7.426, 5.033, 18.04], [3.978, 6.45, 16.477], [9.341, 7.695, 16.46], [10.24, 6.102, 12.181], [3.939, 1.021, 16.179]]}, "structure_after_r2SCAN": {"cell_angstrom": [10.5, 10.5, 29.0], "elements": "O O O O O O Si O O O O Si O Si O O O O O O Si Si O O O Si O O Si Si O O Si O O O Si Si O O O Si O Si O Si O O O O O Si Si Si O O Si Si O Si O Si O Si O O O Si O O O Si O Hf Hf O O Hf O Hf Hf O O Hf O O Hf O O O O O Hf Hf Hf O O O O O O Hf O Hf O O O Hf O Hf O Hf Hf Hf O O Hf O O O O O O Hf O O O O O O O O Hf O O O Hf Hf O O Hf Hf O O Sc O Sc O O O Ta O O Sc O Sc O O O O Sc O Sc O O Ta", "tags": "0111001010010010101010111001010000101100101101000110011100100100110111011222112211222222211111112221222212221112211111212111122211211221212221111111111111111111111111", "positions_angstrom": [[5.513, 0.102, 5.534], [10.037, 0.808, 10.027], [7.74, 4.981, 14.763], [5.733, 7.106, 10.647], [1.048, 9.253, 6.298], [4.401, 6.578, 8.423], [4.304, 3.336, 9.528], [0.268, 1.223, 5.493], [5.617, 1.157, 12.398], [9.171, 1.807, 7.48], [7.974, 6.078, 5.365], [5.107, 2.68, 12.584], [6.774, 4.021, 6.344], [9.333, 6.546, 8.107], [10.217, 5.792, 14.749], [2.059, 8.61, 8.612], [8.714, 0.461, 14.641], [5.366, 3.629, 8.425], [9.634, 6.513, 9.705], [2.837, 3.448, 8.985], [4.962, 7.773, 9.406], [8.251, 4.642, 6.144], [0.899, 3.433, 14.295], [6.442, 6.462, 13.048], [4.978, 5.104, 14.849], [6.03, 10.327, 8.549], [4.247, 4.987, 6.381], [6.357, 0.207, 10.062], [10.263, 1.562, 8.632], [2.26, 8.767, 10.186], [8.074, 7.434, 7.552], [4.642, 2.486, 6.126], [9.298, 1.867, 5.859], [9.106, 3.44, 5.422], [8.952, 2.673, 13.208], [2.879, 0.58, 6.034], [6.595, 0.08, 11.701], [0.731, 6.473, 13.58], [4.71, 0.629, 8.008], [7.489, 8.835, 5.438], [3.746, 2.83, 13.336], [4.408, 0.924, 6.418], [2.124, 5.768, 13.956], [0.722, 0.835, 11.191], [7.22, 0.104, 7.495], [6.325, 5.082, 13.94], [5.75, 8.758, 8.311], [9.016, 5.047, 7.533], [2.831, 7.26, 6.477], [1.515, 2.275, 10.996], [1.431, 7.531, 10.801], [1.318, 0.357, 6.414], [1.547, 7.996, 7.204], [1.417, 3.459, 9.899], [2.896, 7.654, 15.998], [1.282, 4.982, 10.344], [7.268, 7.373, 6.119], [4.265, 6.544, 6.801], [8.106, 0.49, 12.006], [5.257, 3.793, 6.812], [1.049, 0.831, 7.951], [5.626, 7.614, 12.255], [5.643, 7.14, 6.158], [7.098, 10.354, 5.883], [4.753, 3.066, 10.951], [3.871, 8.69, 10.206], [0.276, 7.023, 7.487], [9.059, 1.034, 13.205], [4.176, 7.83, 12.89], [0.209, 3.102, 8.925], [8.124, 0.929, 5.221], [0.397, 6.294, 10.728], [9.746, 2.001, 19.685], [1.065, 1.834, 23.296], [1.066, 7.088, 23.294], [6.318, 2.987, 23.717], [1.284, 7.519, 18.089], [8.121, 6.188, 19.661], [9.82, 8.238, 23.718], [9.817, 9.674, 22.19], [1.054, 0.985, 19.568], [9.755, 9.999, 20.07], [2.811, 8.236, 23.72], [8.065, 7.09, 23.299], [8.065, 0.584, 21.709], [4.565, 0.584, 21.707], [2.816, 4.423, 22.197], [6.316, 8.238, 23.726], [9.816, 5.796, 23.667], [4.873, 4.986, 18.012], [2.681, 5.009, 16.579], [2.822, 7.295, 19.957], [6.441, 8.638, 18.039], [2.776, 8.839, 18.489], [8.089, 0.772, 19.572], [1.087, 10.075, 18.162], [8.069, 3.31, 21.902], [4.566, 5.836, 21.712], [1.069, 5.827, 21.714], [9.889, 7.248, 19.849], [1.067, 3.301, 21.905], [4.565, 7.086, 23.298], [6.313, 0.546, 23.664], [2.815, 9.671, 22.189], [6.358, 2.026, 19.956], [1.066, 8.551, 21.896], [2.818, 5.794, 23.668], [6.317, 4.427, 22.193], [0.987, 8.033, 13.837], [4.581, 0.925, 19.614], [6.376, 9.069, 12.191], [6.315, 9.675, 22.195], [9.82, 4.425, 22.196], [6.384, 3.511, 18.534], [4.783, 2.359, 18.04], [9.793, 4.669, 20.032], [2.951, 3.423, 18.032], [6.24, 9.957, 19.764], [2.814, 2.983, 23.725], [6.332, 7.236, 19.776], [4.566, 3.309, 21.908], [10.887, 5.21, 17.783], [2.768, 4.735, 19.756], [4.566, 6.241, 19.658], [6.039, 10.129, 16.661], [9.815, 0.544, 23.662], [4.567, 8.558, 21.909], [1.065, 0.577, 21.711], [3.89, -0.014, 17.836], [8.277, 10.102, 17.884], [8.065, 5.837, 21.714], [1.081, 2.603, 18.102], [1.144, 6.519, 16.341], [9.816, 2.986, 23.722], [6.314, 5.796, 23.667], [4.512, 7.736, 18.106], [8.066, 1.84, 23.292], [1.041, 6.103, 19.617], [8.065, 8.558, 21.908], [2.814, 0.541, 23.661], [4.565, 1.836, 23.293], [9.753, 3.489, 18.253], [2.898, 9.994, 20.115], [6.385, 7.222, 16.356], [9.904, 8.717, 18.301], [2.872, 2.022, 19.701], [8.227, 6.466, 16.356], [10.573, 0.674, 12.633], [9.439, 3.157, 16.182], [7.899, 2.226, 17.947], [9.651, 3.846, 14.534], [3.176, 2.403, 16.155], [1.782, 10.145, 10.864], [7.615, 0.857, 16.257], [8.136, 7.57, 18.141], [2.92, 8.568, 14.225], [5.985, 1.846, 15.516], [3.702, 10.322, 14.854], [6.372, 4.721, 20.113], [6.225, 3.79, 12.925], [2.856, 3.93, 14.711], [8.001, 4.919, 17.968], [4.524, 6.325, 16.418], [9.905, 7.616, 16.432], [10.384, 6.07, 12.231], [4.472, 0.91, 16.132]]}, "run_times": ["melt and quench of 2 cells with the learned potential PET-MAD, 64 runs (166 atoms): 2,144 to 5,477 s each on 4 vCPUs (AMD EPYC, Intel Xeon).", "r²SCAN relaxation, 127 runs (166 atoms): 121 to 1,001 s each on 16 vCPUs (AMD EPYC, Intel Xeon).", "HSE06 single point, 4 runs (166 atoms): 422 to 528 s each on 16 vCPUs (AMD EPYC)."]}